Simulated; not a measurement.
{"formula": "Sr3Mg2In9", "space_group": "Immm", "property": "optical response and colour of a metal", "method": {"name": "r²SCAN", "program": "dft", "known_error": "In our tests on 21 metals, its reflectance near 633 nm missed the measured one by 4 percentage points in the median, but by 19 to 28 in copper, TiN and AuAl₂, and in an earlier test by 38 in VN."}, "notes": ["The spectrum is that of independent particles, without local fields or spin–orbit coupling. The free electrons' damping isn't calculated, but taken as 0.1 eV. The transitions between bands are smeared by 0.1 eV, and their lifetimes, which would smooth peaks and dips, are left out.", "A reflectance is a flat surface's at normal incidence, and the colour is that of its mirror reflection in daylight. They and ε are means over polarisations. The film is free-standing and has that mean ε, and the sunlight is AM1.5G. The sphere is far smaller than the wavelength, and a value for a range is a mean over photon energy.", "The lowest plasmon is taken as the first energy at which ε₁ rises through zero with an ε₂ under 2, or under 5 if that zero is sharp. The strongest peak of energy loss can lie far higher. Over 8 eV ε₁ often grazes zero, so the plasmon can be many eV wide, and another zero could have counted. Its energy hasn't been tested against measurement."], "structure": {"cell": {"a": 4.852, "b": 10.957, "c": 14.512}, "sites": [["Sr", "2a", 0, 0, 0], ["Sr", "4i", 0, 0, 0.2996], ["Mg", "4h", 0, 0.1879, 0.5], ["In", "2d", 0.5, 0, 0.5], ["In", "8l", 0, 0.2845, 0.1443], ["In", "8l", 0, 0.3667, 0.3448]], "relaxed_in": "r²SCAN", "starting_structure": "a calculated one from the Alexandria database"}, "values": {"unscreened_plasma_energy_of_free_electrons_eV": 4.13, "least_unscreened_plasma_energy_over_polarisations_eV": 3.78, "polarisation_of_plasmon_and_onset": "along c", "lowest_plasmon_eV": 11.12, "interband_onset_eV": null, "reflectance_percent": {"450 nm": 68, "550 nm": 65, "633 nm": 61, "650 nm": 61}, "permittivity_at_633_nm": {"ε1": -2.8, "ε2": 28}, "interband_ε2": {"0.5 eV": 56, "0.75 eV": 33, "1 eV": 29, "1.25 eV": 28, "1.5 eV": 32, "2 eV": 28, "3 eV": 13, "5 eV": 3.3}, "plasmonic_quality_−ε1/ε2_at_633_nm": 0.1, "colour_CIELAB": {"L*": 84, "a*": -2, "b*": -3, "C*": 3}, "sunlight_absorbed_by_an_opaque_piece_percent": 35, "daylight_through_a_10_nm_film_percent": 15, "width_of_hyperbolic_range_eV": 0.0, "absorption_of_a_small_sphere_in_water_um2_per_um3": {"400 to 700 nm": 11, "700 to 1350 nm": 4.6}, "mean_interband_ε2_from_800_to_2500_nm": 33}, "ground_state": {"method": "r²SCAN", "program": "dft", "energy_above_hull_meV_per_atom": 13, "magnetic_order": "none"}, "notes_on_the_results": {"notes": ["The free electrons' plasma energy is 4.13 eV (4.0 along a, 3.8 along b and 4.6 along c). The plasmon is given for light polarised along c, where the crystal conducts best. That polarisation's ε₁ first rises through zero at 1.04 eV, but with an ε₂ of 27 that is too damped to count as a plasmon. The lowest zero that is sharp, or has little loss, is the plasmon at 11.12 eV.", "For light polarised along c, the ε₂ of the transitions between bands is already over 1 at 0.3 eV, the lowest energy that is looked at, so no onset is given. A clear window, in which it stays under 1 just above the plasmon, is looked for only where the plasmon lies under 5 eV.", "At 633 nm, by axis, ε is 4.4 + 30i along a, −4.3 + 25i along b and −8.5 + 27i along c. Depending on the polarisation, it reflects 58% along a, 61% along b and 65% along c, a contrast of 6 points by the unrounded values.", "The absorption of a small sphere of it in water has no strong, clear peak between 0.5 and 5 eV, but rises to 138 μm² per μm³ by 5 eV. The sphere's plasmon needs ε₁ near −3.5 and a small ε₂.", "From 1.03 eV to 2.09 eV, ε₁ is negative for one polarisation and positive for another. But to count as hyperbolic it has to be larger in size than ε₂ in both, and no such range is 0.05 eV wide. Within that stretch it comes nearest at 1.69 eV, where ε is 6.6 + 29i along a, −7.0 + 32i along b and −7.6 + 36i along c."]}, "run_times": {"this_property": ["r²SCAN single point with independent-particle optics (14 atoms, 160 k-points, 80-point k-mesh for the optics, 206 bands, k·p interpolation between the k-points): 3.6 min on 4 vCPUs (AMD EPYC)."]}}